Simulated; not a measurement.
{"formula": "WMo3Te2Se6", "space_group": "P-6m2", "property": "Bader charges", "method": {"name": "r²SCAN+rVV10, with Bader's analysis of the density", "program": "our DFT code", "known_error": "In our tests on over 100 crystals, our DFT code's and VASP's mean charges of an element differed by 0.01 e in the median, and by about 0.3 e at most, in perchlorates, where our DFT code's match a calculation with all the electrons."}, "notes": ["A Bader charge is not an oxidation state: in a salt it's usually smaller, and in an alloy it also counts how the atoms share the space.", "Our own script averages the atoms' charges, and gives any maximum of the density on a bond between two like atoms of a non-metal or metalloid to those atoms.", "The values leave out spin–orbit coupling.", "The remaining notes are on the crystal's structure and ground state.", "Without spin–orbit coupling, a narrow gap in r²SCAN+rVV10 of a compound of Sb, Te, Hg or Tl can be too wide as well as too narrow.", "With spin–orbit coupling a gap in r²SCAN+rVV10 is usually too narrow, so it needn't be nearer the real one than the gap without."], "caution": "The crystal's structure or ground state is in some doubt; see the notes after the results.", "values": {"mean_charges_e": {"W": 0.67, "Mo": 1.08, "Te": -0.32, "Se": -0.55}, "mean_basin_volumes_Å3": {"W": 15.9, "Mo": 14.1, "Te": 27.7, "Se": 24.7}}, "structure": {"cell": {"a": 3.362, "c": 26.747}, "sites": [["W", "1a", 0, 0, 0], ["Mo", "1b", 0, 0, 0.5], ["Mo", "2h", "1/3", "2/3", 0.2572], ["Te", "2h", "1/3", "2/3", 0.07], ["Se", "2g", 0, 0, 0.1959], ["Se", "2g", 0, 0, 0.3184], ["Se", "2h", "1/3", "2/3", 0.4387]], "relaxed_in": "r²SCAN+rVV10", "starting_structure": "a calculated one from the Alexandria database"}, "ground_state": {"method": "r²SCAN+rVV10", "program": "our DFT code", "energy_above_hull_meV_per_atom": 44, "magnetic_order": "none"}, "notes_on_the_results": {"notes": ["The remaining notes are on the crystal's structure and ground state.", "Another structure of this formula, one from the Materials Project in space group P-6m2 too but with its atoms arranged differently, lies 20 meV per atom below the crystal."]}, "run_times": {"this_property": ["Our DFT code, r²SCAN+rVV10 single point with Bader charges (12 atoms, 242 k-points): 49 s on 4 vCPUs (AMD EPYC)."]}}